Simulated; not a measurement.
{"formula": "Li2SrCrN3", "space_group": "Pbca", "property": "effective masses", "method": {"name": "r²SCAN without spin–orbit coupling or phonons, as the bare bands' conductivity masses, averaged over each edge's carriers at 300 K", "program": "The DFT code and BoltzTraP2 26.3.1"}, "notes": ["A carrier's mass is the harmonic mean over directions.", "The distance to the next band is the least at one k-point, among the states within 0.1 eV of the edge.", "Coordinates of k are in the reciprocal axes of the conventional cell.", "The remaining notes are on the crystal's structure and ground state.", "The gap in r²SCAN is typically 20 to 30% too narrow, by our tests."], "caution": "Some of these results are doubtful; see the notes after them.", "values": {"electron_mass_mₑ": 4.3, "electron_masses_by_direction_mₑ": {"along b": 2.5, "along c": 5.8, "along a": 8.0}, "electron_density_of_states_mass_mₑ": 5.7, "effective_density_of_conduction_states_at_300_K_per_cm3": 3.4e+20, "conduction_bottom_at": "Γ", "distance_to_the_next_conduction_band_eV": 0.0, "hole_mass_mₑ": 3.3, "hole_masses_by_direction_mₑ": {"along b": 1.9, "along a": 3.5, "along c": 8.4}, "hole_density_of_states_mass_mₑ": 3.5, "effective_density_of_valence_states_at_300_K_per_cm3": 1.7e+20, "valence_top_at": "Γ", "distance_to_the_next_valence_band_eV": 0.0}, "structure": {"cell": {"a": 7.322, "b": 10.484, "c": 9.086}, "sites": [["Li", "8c", 0.0953, 0.2204, 0.1155], ["Li", "8c", 0.2095, 0.1843, 0.3779], ["Sr", "8c", 0.0833, 0.5827, 0.6904], ["Cr", "8c", 0.1043, 0.5823, 0.0479], ["N", "8c", 0.0723, 0.6548, 0.2165], ["N", "8c", 0.1029, 0.0956, 0.5672], ["N", "8c", 0.2098, 0.1274, 0.9511]], "relaxed_in": "r²SCAN", "starting_structure": "a measured one from the Crystallography Open Database"}, "ground_state": {"method": "r²SCAN", "program": "dft", "energy_above_hull_meV_per_atom": 0, "magnetic_order": "none"}, "notes_on_the_results": {"notes": ["HSE06 puts the conduction bottom near k = (0, 0, 0.17), so the electrons' masses may differ from these.", "HSE06 puts the valence top near k = (0, 0, 0.17), so the holes' masses may differ from these.", "The gap of these bands, 1.20 eV, is well under HSE06's with spin–orbit coupling, 2.31, but HSE06 can overstate the gaps of such compounds, so either may be the nearer."], "on_the_method": {"known_error": "We have no test on bands as narrow as its electrons' and holes', whose masses depend strongly on the functional, and whose real carriers often hop as small polarons."}}, "run_times": {"this_property": ["r²SCAN single point with band energies, 7 runs (56 atoms, 16 k-points): from 11 s (bands at 1 k-point) to 97 s (bands at 320 k-points) on 16 vCPUs (AMD EPYC), summing to 6.6 min.", "BoltzTraP2, band interpolation and Boltzmann transport (56 atoms, 12 bands, 383 irreducible k-points): 6 s on 4 vCPUs (AMD EPYC).", "Together these used 1.8 vCPU-hours."]}}